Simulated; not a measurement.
{"formula": "Sr2ScO3F", "space_group": "P4/nmm", "property": "spin–orbit splittings at the band edges", "method": {"name": "r²SCAN with spin–orbit coupling", "program": "dft", "known_error": "In our tests on 11 semiconductors with no atom heavier than tellurium, r²SCAN's split-off energies were typically 5% under the measured ones (in Carrier and Wei, arXiv:cond-mat/0403409), while its gaps are usually too narrow, and its spin splittings have had only one test against measurement (Sakano et al., arXiv:1205.3005)."}, "notes": ["The bands, and so the gap, were made self-consistent with spin–orbit coupling, with no atom moved.", "The crystal has an inversion, which with time reversal keeps every level twofold, so no band's spins are split.", "Coordinates of k are in the reciprocal axes of the conventional cell.", "The remaining notes are on the crystal's structure and ground state.", "The gap in r²SCAN is typically 20 to 30% too narrow, by our tests."], "structure": {"origin_choice": 2, "cell": {"a": 4.044, "c": 12.876}, "sites": [["Sr", "2c", 0.25, 0.25, 0.104], ["Sr", "2c", 0.25, 0.25, 0.378], ["Sc", "2c", 0.25, 0.25, 0.7626], ["O", "2c", 0.25, 0.25, 0.9175], ["O", "4f", 0.75, 0.25, 0.2613], ["F", "2c", 0.25, 0.25, 0.5691]], "relaxed_in": "r²SCAN", "starting_structure": "a calculated one, made by putting other elements into a structure from the Materials Project or the Crystallography Open Database and relaxing it with the learned potential PET-OMat"}, "values": {"r²SCAN_gap_without_the_coupling_eV": 4.29, "r²SCAN_gap_with_the_coupling_eV": 4.29, "valence_top_at": "near k = (0.5, 0.5, 0.17)", "conduction_bottom_at": "Γ", "valence_spin_splitting_meV": 0, "valence_spin_splitting_coefficient_α_eV_Å": 0, "conduction_spin_splitting_meV": 0, "conduction_spin_splitting_coefficient_α_eV_Å": 0}, "measured": ["Measured on Sr2ScO3F (K2MgF4-type layered perovskite, I4/mmm): band gap 5.38 eV (powder, diffuse reflectance spectroscopy)."], "ground_state": {"method": "r²SCAN", "program": "dft", "energy_above_hull_meV_per_atom": 18, "magnetic_order": "none"}, "notes_on_the_results": {"notes": ["Without the coupling, neither edge is a threefold level that lies clear of the other bands, so no split-off energy is given."]}, "run_times": {"this_property": ["r²SCAN+SOC single point with band energies (14 atoms, 50 k-points, with a search for the band edges over many further k-points): 13 s on 16 vCPUs (AMD EPYC)."]}}